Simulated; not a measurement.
{"formula": "BaCu2SnSeS3", "space_group": "P1", "property": "spin–orbit splittings at the band edges", "method": {"name": "r²SCAN with spin–orbit coupling", "program": "dft", "known_error": "In our tests on 11 semiconductors with no atom heavier than tellurium, r²SCAN's split-off energies were typically 5% under the measured ones (in Carrier and Wei, arXiv:cond-mat/0403409), while its gaps are usually too narrow, and its spin splittings have had only one test against measurement (Sakano et al., arXiv:1205.3005)."}, "notes": ["The bands, and so the gap, were made self-consistent with spin–orbit coupling, with no atom moved.", "The remaining notes are on the crystal's structure and ground state.", "r²SCAN+rVV10 puts Cu's and Ag's filled d levels too high, so such a compound's gap is typically 0.6 to 1.1 eV too narrow, and can close."], "caution": "Some of these results are doubtful; see the notes after them.", "values": {"r²SCAN_gap_without_the_coupling_eV": 1.16, "r²SCAN_gap_with_the_coupling_eV": 1.15, "valence_top_at": "Γ", "conduction_bottom_at": "Γ", "valence_spin_splitting_meV": 0, "valence_spin_splitting_coefficient_α_eV_Å": 0.13, "conduction_spin_splitting_meV": 0, "conduction_spin_splitting_coefficient_α_eV_Å": 0.13}, "measured": ["Measured on Cu2BaSnSeS3 (P31): band gap 1.8 eV."], "structure": {"cell": {"a": 6.273, "b": 6.442, "c": 6.338, "alpha": 60.68, "beta": 60.45, "gamma": 79.04}, "sites": [["Ba", "1a", 0, 0, 0], ["Cu", "1a", 0.1981, 0.6132, 0.6552], ["Cu", "1a", 0.7738, 0.3732, 0.4918], ["Sn", "1a", 0.4936, 0.4932, 0.0094], ["Se", "1a", 0.4927, 0.8483, 0.5853], ["S", "1a", 0.1379, 0.4909, 0.4174], ["S", "1a", 0.5048, 0.1598, 0.9288], ["S", "1a", 0.8502, 0.4955, 0.0648]], "relaxed_in": "r²SCAN+rVV10", "starting_structure": "a calculated one from the Open Quantum Materials Database"}, "ground_state": {"method": "r²SCAN+rVV10", "program": "dft", "energy_above_hull_meV_per_atom": 34, "magnetic_order": "none"}, "notes_on_the_results": {"notes": ["r²SCAN's gap with the coupling, 1.15 eV, is well under HSE06's with spin–orbit coupling, 1.96, which can make the spin splittings many times too large.", "Without the coupling, neither edge is a threefold level that lies clear of the other bands, so no split-off energy is given.", "Spins at the valence edge: the band's two branches lie within 1 meV of each other. Near Γ they part by 2αk, with a linear coefficient α of 0.13 eV Å roughly along [2 3 3] and next to nothing across it. The spins keep mostly to one axis, roughly along [3 2 −1]. Their component along it makes up 95% of their squared length, with each direction of k weighted by its splitting squared. Rashba's pattern makes up 23% of the spins' squared length, with the same weights.", "Spins at the conduction edge: the band's two branches lie within 1 meV of each other. Near Γ they part by 2αk, with a linear coefficient α of 0.13 eV Å roughly across [0 1 −1] and next to nothing along it. The spins circle round the point at right angles to k, in Rashba's pattern. Their component along any one axis makes up at most 56% of their squared length, with each direction of k weighted by its splitting squared. Rashba's pattern makes up 89% of the spins' squared length, with the same weights.", "The remaining notes are on the crystal's structure and ground state.", "The crystal's relaxation moved far from the starting structure."]}, "run_times": {"this_property": ["r²SCAN single point (8 atoms, 4×4×4 k-mesh): 23 s on 4 vCPUs (AMD EPYC).", "r²SCAN single point (8 atoms, 6×6×6 k-mesh): 16 s on 16 vCPUs (AMD EPYC).", "r²SCAN single point with band energies (8 atoms, 4×4×4 k-mesh, bands at 228 k-points): 14 s on 16 vCPUs (AMD EPYC).", "r²SCAN single point with band energies (8 atoms, 4×4×4 k-mesh, bands at 7 k-points): 22 s on 4 vCPUs (AMD EPYC).", "r²SCAN+SOC single point with band energies (8 atoms, 4×4×4 k-mesh, with a search for the band edges over many further k-points): 44 s on 16 vCPUs (AMD EPYC).", "Together these used 23 vCPU-minutes."]}}